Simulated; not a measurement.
{"material": "amorphous Hf₀.₉Tm₀.₁O₁.₉₅ on 4H-SiC", "family": "amorphous insulators on GaN and silicon carbide", "design": {"channel": "4H-SiC", "host": "Hf", "guest": "Tm", "share": 0.1, "nitrogen": 0}, "what": "one periodic stack of amorphous Hf₀.₉Tm₀.₁O₁.₉₅ and 4H-SiC(0001), with two interfaces", "formula": "Hf32Tm4C120H24O82Si120", "method": "Quenched from the melt with the learned potential PET-MAD, and partly relaxed in r²SCAN (our DFT code) with the channel's inner planes held. The barriers use this stack's line-up, HSE06 edges for the channel, and dielectric-dependent PBE0 edges for the vibrating glass. The channel is two mirrored halves, whose backs are capped with hydrogen and face each other across a gap.", "check_against_measurements": {"summary": "Barriers for holes were compared with 18 photoemission values from three groups, mostly of simple oxides on GaN. A change of insulator within one group's values was 0.63 eV off, against 1.03 eV for predicting no change, but among the metal oxides alone it was hardly better than predicting no change. Barriers for electrons failed the same check (1.6 eV off, no better than no change), and oxynitrides, the interface's own dipole and the other properties are unchecked.", "properties": {"barrier for holes": {"bar": "missed, with an error in a change of 0.63 eV, where 0.5 was allowed and predicting no change gives 1.03", "least_change_taken_as_resolved": "0.65 eV"}}, "failed": {"barrier for electrons": "an error in a change of 1.63 eV, against a bar of 0.50 and 1.60 for predicting no change"}}, "known_limit": "Against 12 measured cases on GaN and SiC, ten of this method's conduction edges were within about 0.8 eV, as often high as low. MgO's was about 3 eV too low, and that of an oxide of Al and Ti 1.5 eV too high. So a change in the barrier for electrons between insulators was no better than predicting none. Where our DFT code holds a lanthanide's 4f shell in the core, it uses pslibrary's PAW files with an added f projector. That projector was set by agreement with VASP, so a repeat in VASP isn't wholly independent.", "caveats": ["The learned potential treated Tm as Lu. DFT has Tm with its 4f shell in the core, so the edges leave out any 4f levels.", "By our own rule, a cell is partly crystallised if its cations' strongest Bragg peak is over half a perfect crystal's. Glassy ones have 0.15 to 0.4 of it, and some lie between.", "The hybrid's gaps of these glasses can miss those of real films by about 2 eV either way. Silica's is 9.9 eV against a measured 8.9 (Afanas'ev and Stesmans, 2000), and MgO's barriers on GaN are 2.3 eV for holes and 0.1 for electrons, against a measured 1.2 and 2.8 (Supardan and colleagues, 2019)."], "against_photoemission": "This very pair wasn't compared. In the check's HfO₂ on 4H-SiC, the insulator's conduction edge over the channel's valence edge is 0.23 eV above one group's measured value, and the barrier for holes is 0.57 eV above one group's measured value. This design may miss by another amount.", "quench_ps": 13.8, "partly_crystallised": false, "strongest_bragg_peak_of_the_cations": 0.243, "barriers_ev": {"electrons": -0.171, "holes": 3.158}, "r2scan_gap_at_one_k_point_ev": 2.194, "largest_force_left_ev_angstrom": 0.126, "structure_from_learned_potential": {"lattice_angstrom": [[9.228, 5.328, 0.0], [-9.228, 5.328, 0.0], [0.0, 0.0, 45.949]], "sites_fractional": [["Si", 0.0001, 0.5048, 0.5971], ["Si", 0.163, 0.837, 0.5969], ["Si", 0.0, 0.0049, 0.597], ["Si", 0.163, 0.337, 0.5965], ["Si", 0.332, 0.6742, 0.5953], ["Si", 0.3311, 0.1733, 0.5956], ["Si", 0.4982, 0.5054, 0.5996], ["Si", 0.6623, 0.8358, 0.5978], ["Si", 0.5002, 0.004, 0.5952], ["Si", 0.6646, 0.3356, 0.597], ["Si", 0.83, 0.6679, 0.5964], ["Si", 0.8318, 0.1702, 0.5977], ["C", 0.1644, 0.6706, 0.5824], ["C", 0.3316, 0.0042, 0.5832], ["C", 0.1645, 0.1716, 0.5823], ["C", 0.332, 0.504, 0.5839], ["C", 0.4991, 0.837, 0.582], ["C", 0.4988, 0.3398, 0.5833], ["C", 0.6632, 0.6691, 0.584], ["C", 0.8313, 0.0025, 0.5841], ["C", 0.667, 0.1697, 0.5825], ["C", 0.8331, 0.502, 0.5831], ["C", 0.9971, 0.8369, 0.5828], ["C", 0.9976, 0.3368, 0.5833], ["Si", 0.1659, 0.6672, 0.5416], ["Si", 0.3329, 0.0006, 0.5418], ["Si", 0.1662, 0.1675, 0.5416], ["Si", 0.3335, 0.5004, 0.5422], ["Si", 0.5001, 0.8339, 0.5414], ["Si", 0.5, 0.3352, 0.5422], ["Si", 0.6656, 0.6667, 0.5424], ["Si", 0.8327, 0.0002, 0.5424], ["Si", 0.6671, 0.1672, 0.5417], ["Si", 0.8335, 0.5002, 0.542], ["Si", 0.9994, 0.834, 0.5419], ["Si", 0.9993, 0.3338, 0.542], ["C", 0.1667, 0.5, 0.528], ["C", 0.3333, 0.8333, 0.528], ["C", 0.1667, 1.0, 0.528], ["C", 0.3333, 0.3333, 0.528], ["C", 0.5, 0.6667, 0.528], ["C", 0.5, 0.1667, 0.528], ["C", 0.6667, 0.5, 0.528], ["C", 0.8333, 0.8333, 0.528], ["C", 0.6667, 1.0, 0.528], ["C", 0.8333, 0.3333, 0.528], ["C", 0.0, 0.6667, 0.528], ["C", 0.0, 0.1667, 0.528], ["Si", 0.1667, 0.5, 0.4868], ["Si", 0.3333, 0.8333, 0.4868], ["Si", 0.1667, 1.0, 0.4868], ["Si", 0.3333, 0.3333, 0.4868], ["Si", 0.5, 0.6667, 0.4868], ["Si", 0.5, 0.1667, 0.4868], ["Si", 0.6667, 0.5, 0.4868], ["Si", 0.8333, 0.8333, 0.4868], ["Si", 0.6667, 1.0, 0.4868], ["Si", 0.8333, 0.3333, 0.4868], ["Si", 0.0, 0.6667, 0.4868], ["Si", 0.0, 0.1667, 0.4868], ["C", 0.1667, 0.6667, 0.4731], ["C", 0.3333, 0.0, 0.4731], ["C", 0.1667, 0.1667, 0.4731], ["C", 0.3333, 0.5, 0.4731], ["C", 0.5, 0.8333, 0.4731], ["C", 0.5, 0.3333, 0.4731], ["C", 0.6667, 0.6667, 0.4731], ["C", 0.8333, 0.0, 0.4731], ["C", 0.6667, 0.1667, 0.4731], ["C", 0.8333, 0.5, 0.4731], ["C", 0.0, 0.8333, 0.4731], ["C", 0.0, 0.3333, 0.4731], ["Si", 0.1667, 0.6667, 0.432], ["Si", 0.3333, 0.0, 0.432], ["Si", 0.1667, 0.1667, 0.432], ["Si", 0.3333, 0.5, 0.432], ["Si", 0.5, 0.8333, 0.432], ["Si", 0.5, 0.3333, 0.432], ["Si", 0.6667, 0.6667, 0.432], ["Si", 0.8333, 0.0, 0.432], ["Si", 0.6667, 0.1667, 0.432], ["Si", 0.8333, 0.5, 0.432], ["Si", 0.0, 0.8333, 0.432], ["Si", 0.0, 0.3333, 0.432], ["C", 1.0, 0.5, 0.4184], ["C", 0.1667, 0.8333, 0.4184], ["C", 0.0, 0.0, 0.4184], ["C", 0.1667, 0.3333, 0.4184], ["C", 0.3333, 0.6667, 0.4184], ["C", 0.3333, 0.1667, 0.4184], ["C", 0.5, 0.5, 0.4184], ["C", 0.6667, 0.8333, 0.4184], ["C", 0.5, 1.0, 0.4184], ["C", 0.6667, 0.3333, 0.4184], ["C", 0.8333, 0.6667, 0.4184], ["C", 0.8333, 0.1667, 0.4184], ["Si", 1.0, 0.5, 0.3772], ["Si", 0.1667, 0.8333, 0.3772], ["Si", 0.0, 0.0, 0.3772], ["Si", 0.1667, 0.3333, 0.3772], ["Si", 0.3333, 0.6667, 0.3772], ["Si", 0.3333, 0.1667, 0.3772], ["Si", 0.5, 0.5, 0.3772], ["Si", 0.6667, 0.8333, 0.3772], ["Si", 0.5, 1.0, 0.3772], ["Si", 0.6667, 0.3333, 0.3772], ["Si", 0.8333, 0.6667, 0.3772], ["Si", 0.8333, 0.1667, 0.3772], ["C", 0.1667, 0.6667, 0.3635], ["C", 0.3333, 0.0, 0.3635], ["C", 0.1667, 0.1667, 0.3635], ["C", 0.3333, 0.5, 0.3635], ["C", 0.5, 0.8333, 0.3635], ["C", 0.5, 0.3333, 0.3635], ["C", 0.6667, 0.6667, 0.3635], ["C", 0.8333, 0.0, 0.3635], ["C", 0.6667, 0.1667, 0.3635], ["C", 0.8333, 0.5, 0.3635], ["C", 0.0, 0.8333, 0.3635], ["C", 0.0, 0.3333, 0.3635], ["H", 0.1667, 0.6667, 0.3402], ["H", 0.3333, 0.0, 0.3402], ["H", 0.1667, 0.1667, 0.3402], ["H", 0.3333, 0.5, 0.3402], ["H", 0.5, 0.8333, 0.3402], ["H", 0.5, 0.3333, 0.3402], ["H", 0.6667, 0.6667, 0.3402], ["H", 0.8333, 0.0, 0.3402], ["H", 0.6667, 0.1667, 0.3402], ["H", 0.8333, 0.5, 0.3402], ["H", 0.0, 0.8333, 0.3402], ["H", 0.0, 0.3333, 0.3402], ["Si", 0.0023, 0.5046, 0.9985], ["Si", 0.1728, 0.8351, 0.9999], ["Si", 0.0041, 0.0036, 0.0009], ["Si", 0.1681, 0.3356, 0.9995], ["Si", 0.3357, 0.6677, 1.0], ["Si", 0.336, 0.1696, 0.9998], ["Si", 0.5, 0.4994, 0.9994], ["Si", 0.6692, 0.835, 0.9998], ["Si", 0.5052, 0.0039, 0.0002], ["Si", 0.6674, 0.333, 0.0], ["Si", 0.8332, 0.6671, 0.0003], ["Si", 0.8356, 0.1696, 0.9987], ["C", 0.1697, 0.6672, 0.0136], ["C", 0.3373, 0.0029, 0.0134], ["C", 0.169, 0.1695, 0.0136], ["C", 0.3355, 0.5019, 0.0135], ["C", 0.5023, 0.8344, 0.0132], ["C", 0.5024, 0.3359, 0.0139], ["C", 0.6661, 0.6674, 0.0133], ["C", 0.8346, 0.0014, 0.0133], ["C", 0.6695, 0.1686, 0.014], ["C", 0.8347, 0.501, 0.013], ["C", 0.0031, 0.8343, 0.0134], ["C", 0.0015, 0.3366, 0.0127], ["Si", 0.1671, 0.6663, 0.0546], ["Si", 0.3341, 0.0007, 0.0545], ["Si", 0.1671, 0.1673, 0.0547], ["Si", 0.3336, 0.5003, 0.0546], ["Si", 0.5004, 0.8334, 0.0547], ["Si", 0.5005, 0.3339, 0.0547], ["Si", 0.6662, 0.6667, 0.0546], ["Si", 0.8332, 0.0003, 0.0546], ["Si", 0.6672, 0.1671, 0.0547], ["Si", 0.8337, 0.5, 0.0544], ["Si", 0.0007, 0.8334, 0.0546], ["Si", 0.0001, 0.3341, 0.0541], ["C", 0.1667, 0.5, 0.0684], ["C", 0.3333, 0.8333, 0.0684], ["C", 0.1667, 1.0, 0.0684], ["C", 0.3333, 0.3333, 0.0684], ["C", 0.5, 0.6667, 0.0684], ["C", 0.5, 0.1667, 0.0684], ["C", 0.6667, 0.5, 0.0684], ["C", 0.8333, 0.8333, 0.0684], ["C", 0.6667, 1.0, 0.0684], ["C", 0.8333, 0.3333, 0.0684], ["C", 0.0, 0.6667, 0.0684], ["C", 0.0, 0.1667, 0.0684], ["Si", 0.1667, 0.5, 0.1096], ["Si", 0.3333, 0.8333, 0.1096], ["Si", 0.1667, 1.0, 0.1096], ["Si", 0.3333, 0.3333, 0.1096], ["Si", 0.5, 0.6667, 0.1096], ["Si", 0.5, 0.1667, 0.1096], ["Si", 0.6667, 0.5, 0.1096], ["Si", 0.8333, 0.8333, 0.1096], ["Si", 0.6667, 1.0, 0.1096], ["Si", 0.8333, 0.3333, 0.1096], ["Si", 0.0, 0.6667, 0.1096], ["Si", 0.0, 0.1667, 0.1096], ["C", 0.1667, 0.6667, 0.1233], ["C", 0.3333, 0.0, 0.1233], ["C", 0.1667, 0.1667, 0.1233], ["C", 0.3333, 0.5, 0.1233], ["C", 0.5, 0.8333, 0.1233], ["C", 0.5, 0.3333, 0.1233], ["C", 0.6667, 0.6667, 0.1233], ["C", 0.8333, 0.0, 0.1233], ["C", 0.6667, 0.1667, 0.1233], ["C", 0.8333, 0.5, 0.1233], ["C", 0.0, 0.8333, 0.1233], ["C", 0.0, 0.3333, 0.1233], ["Si", 0.1667, 0.6667, 0.1644], ["Si", 0.3333, 0.0, 0.1644], ["Si", 0.1667, 0.1667, 0.1644], ["Si", 0.3333, 0.5, 0.1644], ["Si", 0.5, 0.8333, 0.1644], ["Si", 0.5, 0.3333, 0.1644], ["Si", 0.6667, 0.6667, 0.1644], ["Si", 0.8333, 0.0, 0.1644], ["Si", 0.6667, 0.1667, 0.1644], ["Si", 0.8333, 0.5, 0.1644], ["Si", 0.0, 0.8333, 0.1644], ["Si", 0.0, 0.3333, 0.1644], ["C", 1.0, 0.5, 0.178], ["C", 0.1667, 0.8333, 0.178], ["C", 0.0, 0.0, 0.178], ["C", 0.1667, 0.3333, 0.178], ["C", 0.3333, 0.6667, 0.178], ["C", 0.3333, 0.1667, 0.178], ["C", 0.5, 0.5, 0.178], ["C", 0.6667, 0.8333, 0.178], ["C", 0.5, 1.0, 0.178], ["C", 0.6667, 0.3333, 0.178], ["C", 0.8333, 0.6667, 0.178], ["C", 0.8333, 0.1667, 0.178], ["Si", 1.0, 0.5, 0.2192], ["Si", 0.1667, 0.8333, 0.2192], ["Si", 0.0, 0.0, 0.2192], ["Si", 0.1667, 0.3333, 0.2192], ["Si", 0.3333, 0.6667, 0.2192], ["Si", 0.3333, 0.1667, 0.2192], ["Si", 0.5, 0.5, 0.2192], ["Si", 0.6667, 0.8333, 0.2192], ["Si", 0.5, 1.0, 0.2192], ["Si", 0.6667, 0.3333, 0.2192], ["Si", 0.8333, 0.6667, 0.2192], ["Si", 0.8333, 0.1667, 0.2192], ["C", 0.1667, 0.6667, 0.2329], ["C", 0.3333, 0.0, 0.2329], ["C", 0.1667, 0.1667, 0.2329], ["C", 0.3333, 0.5, 0.2329], ["C", 0.5, 0.8333, 0.2329], ["C", 0.5, 0.3333, 0.2329], ["C", 0.6667, 0.6667, 0.2329], ["C", 0.8333, 0.0, 0.2329], ["C", 0.6667, 0.1667, 0.2329], ["C", 0.8333, 0.5, 0.2329], ["C", 0.0, 0.8333, 0.2329], ["C", 0.0, 0.3333, 0.2329], ["H", 0.1667, 0.6667, 0.2562], ["H", 0.3333, 0.0, 0.2562], ["H", 0.1667, 0.1667, 0.2562], ["H", 0.3333, 0.5, 0.2562], ["H", 0.5, 0.8333, 0.2562], ["H", 0.5, 0.3333, 0.2562], ["H", 0.6667, 0.6667, 0.2562], ["H", 0.8333, 0.0, 0.2562], ["H", 0.6667, 0.1667, 0.2562], ["H", 0.8333, 0.5, 0.2562], ["H", 0.0, 0.8333, 0.2562], ["H", 0.0, 0.3333, 0.2562], ["O", 0.7918, 0.3313, 0.746], ["Hf", 0.191, 0.4085, 0.7239], ["Hf", 0.1876, 0.5308, 0.6598], ["Hf", 0.8264, 0.0471, 0.8761], ["O", 0.5128, 0.9455, 0.794], ["O", 0.8519, 0.5504, 0.695], ["O", 0.7575, 0.6134, 0.8718], ["O", 0.4479, 0.9247, 0.742], ["O", 0.1642, 0.817, 0.7366], ["O", 0.0128, 0.7989, 0.9226], ["Hf", 0.4869, 0.5289, 0.6792], ["Hf", 0.4941, 0.3133, 0.9368], ["Tm", 0.4278, 0.0573, 0.8195], ["O", 0.3452, 0.1812, 0.9648], ["O", 0.7776, 0.0699, 0.7712], ["O", 0.9985, 0.0027, 0.9651], ["O", 0.6662, 0.484, 0.7518], ["O", 0.6489, 0.6852, 0.7098], ["O", 0.6421, 0.8354, 0.6329], ["Hf", 0.7939, 0.4487, 0.7844], ["O", 0.3298, 0.8242, 0.9114], ["O", 0.4881, 0.5817, 0.8455], ["O", 0.2348, 0.5505, 0.8554], ["O", 0.8642, 0.4035, 0.8537], ["O", 0.0084, 0.5277, 0.963], ["Hf", 0.038, 0.448, 0.8782], ["O", 0.2019, 0.5805, 0.7434], ["O", 0.2266, 0.8815, 0.7939], ["O", 0.6856, 0.3778, 0.9075], ["O", 0.2302, 0.0748, 0.7511], ["O", 0.8385, 0.1776, 0.6336], ["Hf", 0.5768, 0.5991, 0.7527], ["O", 0.3311, 0.6867, 0.6312], ["O", 0.4898, 0.4896, 0.9631], ["O", 0.8961, 0.8755, 0.7424], ["Tm", 0.7231, 0.2087, 0.9306], ["O", 0.5121, 0.1821, 0.8595], ["O", 0.4033, 0.4816, 0.7286], ["Hf", 0.3012, 0.7797, 0.7689], ["O", 0.0182, 0.5177, 0.6334], ["O", 0.8872, 0.243, 0.8947], ["O", 0.1496, 0.2914, 0.8152], ["O", 0.9887, 0.1128, 0.6898], ["O", 0.832, 0.1726, 0.9638], ["O", 0.0423, 0.036, 0.7932], ["Tm", 0.4909, 0.1736, 0.6583], ["Hf", 0.0503, 0.874, 0.7666], ["Hf", 0.5081, 0.8599, 0.6611], ["O", 0.6638, 0.7403, 0.7918], ["O", 0.2615, 0.3843, 0.6817], ["Hf", 0.8422, 0.8882, 0.7022], ["O", 0.9178, 0.8464, 0.8393], ["O", 0.1801, 0.3493, 0.9643], ["O", 0.2709, 0.1065, 0.6865], ["O", 0.7049, 0.9693, 0.6858], ["O", 0.9426, 0.3952, 0.7962], ["O", 0.5212, 0.9994, 0.9645], ["Hf", 0.2527, 0.2225, 0.7794], ["O", 0.3959, 0.6621, 0.6812], ["Hf", 0.6824, 0.3779, 0.7119], ["O", 0.1575, 0.3398, 0.6329], ["Hf", 0.4359, 0.7258, 0.8694], ["Hf", 0.3705, 0.0036, 0.8866], ["O", 0.8547, 0.8909, 0.898], ["Tm", 0.0259, 0.5928, 0.7227], ["O", 0.1484, 0.8293, 0.632], ["O", 0.3421, 0.6604, 0.7967], ["O", 0.8365, 0.0988, 0.8279], ["O", 0.472, 0.6779, 0.909], ["O", 0.1867, 0.8286, 0.965], ["O", 0.159, 0.5117, 0.9154], ["Hf", 0.9656, 0.7781, 0.8805], ["Hf", 0.678, 0.9281, 0.8056], ["O", 0.6591, 0.3251, 0.9643], ["Hf", 0.8633, 0.8455, 0.9417], ["Hf", 0.9875, 0.6962, 0.6588], ["Hf", 0.327, 0.0075, 0.7163], ["O", 0.3017, 0.1617, 0.8176], ["O", 0.1741, 0.959, 0.8678], ["Hf", 0.3171, 0.4826, 0.9354], ["O", 0.6544, 0.3233, 0.6315], ["O", 0.7004, 0.2341, 0.687], ["Hf", 0.6166, 0.12, 0.758], ["O", 0.138, 0.6643, 0.6821], ["O", 0.0181, 0.0252, 0.6323], ["O", 0.7024, 0.4999, 0.8191], ["O", 0.4262, 0.9676, 0.6839], ["O", 0.5324, 0.3721, 0.6857], ["O", 0.822, 0.6746, 0.9649], ["O", 0.946, 0.6487, 0.7705], ["Hf", 0.122, 0.682, 0.9336], ["O", 0.4723, 0.1291, 0.9188], ["O", 0.4939, 0.5147, 0.6358], ["Hf", 0.9596, 0.2268, 0.7923], ["Hf", 0.5107, 0.8512, 0.9371], ["O", 0.9721, 0.8411, 0.683], ["Hf", 0.8488, 0.185, 0.6756], ["Hf", 0.1613, 0.167, 0.6602], ["O", 0.6041, 0.2262, 0.792], ["Hf", 0.1002, 0.0574, 0.8372], ["O", 0.3239, 0.1803, 0.6315], ["O", 0.1083, 0.273, 0.7576], ["O", 0.6499, 0.8503, 0.8494], ["O", 0.4117, 0.4391, 0.7848], ["O", 0.6488, 0.9899, 0.9067], ["O", 0.3467, 0.6716, 0.9628], ["Hf", 0.3198, 0.4977, 0.818], ["O", 0.672, 0.8347, 0.9623], ["O", 0.0278, 0.3891, 0.6957], ["O", 0.035, 0.6318, 0.8882], ["O", 0.8301, 0.6594, 0.6315], ["Hf", 0.686, 0.389, 0.8654], ["O", 0.5084, 0.1853, 0.7313], ["O", 0.3757, 0.3674, 0.9119], ["Hf", 0.7042, 0.6753, 0.8343], ["O", 0.0376, 0.1389, 0.8672], ["O", 0.5019, 0.0028, 0.631], ["O", 0.4138, 0.8945, 0.8552]]}, "structure_after_r2scan": {"lattice_angstrom": [[9.228, 5.328, 0.0], [-9.228, 5.328, 0.0], [0.0, 0.0, 45.949]], "sites_fractional": [["Si", 1.0, 0.5012, 0.5966], ["Si", 0.1623, 0.8333, 0.5967], ["Si", 0.9992, 0.0014, 0.5969], ["Si", 0.1624, 0.3331, 0.5964], ["Si", 0.3316, 0.6706, 0.5949], ["Si", 0.3311, 0.17, 0.5954], ["Si", 0.4982, 0.5018, 0.5992], ["Si", 0.6629, 0.8325, 0.5972], ["Si", 0.5001, 0.9998, 0.595], ["Si", 0.664, 0.332, 0.597], ["Si", 0.8297, 0.6648, 0.5963], ["Si", 0.8312, 0.1667, 0.5971], ["C", 0.1644, 0.668, 0.5823], ["C", 0.3315, 0.0012, 0.5834], ["C", 0.1644, 0.1684, 0.5824], ["C", 0.3315, 0.5009, 0.5839], ["C", 0.4989, 0.8336, 0.5819], ["C", 0.4987, 0.3367, 0.5833], ["C", 0.6634, 0.6662, 0.5838], ["C", 0.8312, 0.9998, 0.5838], ["C", 0.6665, 0.1667, 0.5825], ["C", 0.8324, 0.499, 0.5832], ["C", 0.9967, 0.834, 0.5829], ["C", 0.9973, 0.3336, 0.5832], ["Si", 0.1659, 0.6667, 0.5415], ["Si", 0.3327, 0.9999, 0.5418], ["Si", 0.1662, 0.167, 0.5415], ["Si", 0.3334, 0.4997, 0.5421], ["Si", 0.5, 0.8332, 0.5413], ["Si", 0.4999, 0.3345, 0.5421], ["Si", 0.6657, 0.666, 0.5423], ["Si", 0.8328, 0.9995, 0.5422], ["Si", 0.6671, 0.1666, 0.5417], ["Si", 0.8333, 0.4994, 0.542], ["Si", 0.9993, 0.8333, 0.5419], ["Si", 0.9992, 0.3332, 0.5418], ["C", 0.1667, 0.5, 0.528], ["C", 0.3333, 0.8333, 0.528], ["C", 0.1667, 1.0, 0.528], ["C", 0.3333, 0.3333, 0.528], ["C", 0.5, 0.6667, 0.528], ["C", 0.5, 0.1667, 0.528], ["C", 0.6667, 0.5, 0.528], ["C", 0.8333, 0.8333, 0.528], ["C", 0.6667, 1.0, 0.528], ["C", 0.8333, 0.3333, 0.528], ["C", 0.0, 0.6667, 0.528], ["C", 0.0, 0.1667, 0.528], ["Si", 0.1667, 0.5, 0.4868], ["Si", 0.3333, 0.8333, 0.4868], ["Si", 0.1667, 1.0, 0.4868], ["Si", 0.3333, 0.3333, 0.4868], ["Si", 0.5, 0.6667, 0.4868], ["Si", 0.5, 0.1667, 0.4868], ["Si", 0.6667, 0.5, 0.4868], ["Si", 0.8333, 0.8333, 0.4868], ["Si", 0.6667, 1.0, 0.4868], ["Si", 0.8333, 0.3333, 0.4868], ["Si", 0.0, 0.6667, 0.4868], ["Si", 0.0, 0.1667, 0.4868], ["C", 0.1667, 0.6667, 0.4731], ["C", 0.3333, 0.0, 0.4731], ["C", 0.1667, 0.1667, 0.4731], ["C", 0.3333, 0.5, 0.4731], ["C", 0.5, 0.8333, 0.4731], ["C", 0.5, 0.3333, 0.4731], ["C", 0.6667, 0.6667, 0.4731], ["C", 0.8333, 0.0, 0.4731], ["C", 0.6667, 0.1667, 0.4731], ["C", 0.8333, 0.5, 0.4731], ["C", 0.0, 0.8333, 0.4731], ["C", 0.0, 0.3333, 0.4731], ["Si", 0.1667, 0.6667, 0.432], ["Si", 0.3333, 0.0, 0.432], ["Si", 0.1667, 0.1667, 0.432], ["Si", 0.3333, 0.5, 0.432], ["Si", 0.5, 0.8333, 0.432], ["Si", 0.5, 0.3333, 0.432], ["Si", 0.6667, 0.6667, 0.432], ["Si", 0.8333, 0.0, 0.432], ["Si", 0.6667, 0.1667, 0.432], ["Si", 0.8333, 0.5, 0.432], ["Si", 0.0, 0.8333, 0.432], ["Si", 0.0, 0.3333, 0.432], ["C", 1.0, 0.5, 0.4184], ["C", 0.1667, 0.8333, 0.4184], ["C", 0.0, 0.0, 0.4184], ["C", 0.1667, 0.3333, 0.4184], ["C", 0.3333, 0.6667, 0.4184], ["C", 0.3333, 0.1667, 0.4184], ["C", 0.5, 0.5, 0.4184], ["C", 0.6667, 0.8333, 0.4184], ["C", 0.5, 1.0, 0.4184], ["C", 0.6667, 0.3333, 0.4184], ["C", 0.8333, 0.6667, 0.4184], ["C", 0.8333, 0.1667, 0.4184], ["Si", 1.0, 0.5, 0.3772], ["Si", 0.1667, 0.8333, 0.3772], ["Si", 0.0, 0.0, 0.3772], ["Si", 0.1667, 0.3333, 0.3772], ["Si", 0.3333, 0.6667, 0.3772], ["Si", 0.3333, 0.1667, 0.3772], ["Si", 0.5, 0.5, 0.3772], ["Si", 0.6667, 0.8333, 0.3772], ["Si", 0.5, 1.0, 0.3772], ["Si", 0.6667, 0.3333, 0.3772], ["Si", 0.8333, 0.6667, 0.3772], ["Si", 0.8333, 0.1667, 0.3772], ["C", 0.1667, 0.6667, 0.3635], ["C", 0.3333, 0.0, 0.3635], ["C", 0.1667, 0.1667, 0.3635], ["C", 0.3333, 0.5, 0.3635], ["C", 0.5, 0.8333, 0.3635], ["C", 0.5, 0.3333, 0.3635], ["C", 0.6667, 0.6667, 0.3635], ["C", 0.8333, 0.0, 0.3635], ["C", 0.6667, 0.1667, 0.3635], ["C", 0.8333, 0.5, 0.3635], ["C", 0.0, 0.8333, 0.3635], ["C", 0.0, 0.3333, 0.3635], ["H", 0.1667, 0.6667, 0.3402], ["H", 0.3333, 0.0, 0.3402], ["H", 0.1667, 0.1667, 0.3402], ["H", 0.3333, 0.5, 0.3402], ["H", 0.5, 0.8333, 0.3402], ["H", 0.5, 0.3333, 0.3402], ["H", 0.6667, 0.6667, 0.3402], ["H", 0.8333, 0.0, 0.3402], ["H", 0.6667, 0.1667, 0.3402], ["H", 0.8333, 0.5, 0.3402], ["H", 0.0, 0.8333, 0.3402], ["H", 0.0, 0.3333, 0.3402], ["Si", 0.0015, 0.5018, 0.999], ["Si", 0.1716, 0.8326, 1.0], ["Si", 0.0029, 0.0007, 0.0008], ["Si", 0.167, 0.3328, 0.9998], ["Si", 0.3347, 0.665, 0.0002], ["Si", 0.3352, 0.1672, 0.9999], ["Si", 0.4997, 0.4971, 0.9996], ["Si", 0.6692, 0.8329, 0.9999], ["Si", 0.5054, 0.0021, 0.9999], ["Si", 0.6669, 0.3309, 0.0], ["Si", 0.8325, 0.6649, 0.0006], ["Si", 0.836, 0.168, 0.999], ["C", 0.1691, 0.6654, 0.0137], ["C", 0.337, 0.0008, 0.013], ["C", 0.1681, 0.1669, 0.0135], ["C", 0.3349, 0.4997, 0.0135], ["C", 0.5019, 0.8327, 0.0129], ["C", 0.5018, 0.3336, 0.0138], ["C", 0.6656, 0.6655, 0.0134], ["C", 0.8345, 0.9997, 0.0132], ["C", 0.6693, 0.1668, 0.0138], ["C", 0.8338, 0.499, 0.0131], ["C", 0.0026, 0.8324, 0.0134], ["C", 0.0014, 0.3348, 0.0129], ["Si", 0.167, 0.6659, 0.0547], ["Si", 0.3342, 0.0002, 0.0545], ["Si", 0.1668, 0.1666, 0.0547], ["Si", 0.3336, 0.4999, 0.0547], ["Si", 0.5003, 0.833, 0.0546], ["Si", 0.5004, 0.3334, 0.0547], ["Si", 0.6659, 0.6662, 0.0547], ["Si", 0.8332, 0.9998, 0.0546], ["Si", 0.667, 0.1667, 0.0547], ["Si", 0.8334, 0.4994, 0.0545], ["Si", 0.0007, 0.833, 0.0546], ["Si", 0.0001, 0.3336, 0.0543], ["C", 0.1667, 0.5, 0.0684], ["C", 0.3333, 0.8333, 0.0684], ["C", 0.1667, 1.0, 0.0684], ["C", 0.3333, 0.3333, 0.0684], ["C", 0.5, 0.6667, 0.0684], ["C", 0.5, 0.1667, 0.0684], ["C", 0.6667, 0.5, 0.0684], ["C", 0.8333, 0.8333, 0.0684], ["C", 0.6667, 1.0, 0.0684], ["C", 0.8333, 0.3333, 0.0684], ["C", 0.0, 0.6667, 0.0684], ["C", 0.0, 0.1667, 0.0684], ["Si", 0.1667, 0.5, 0.1096], ["Si", 0.3333, 0.8333, 0.1096], ["Si", 0.1667, 1.0, 0.1096], ["Si", 0.3333, 0.3333, 0.1096], ["Si", 0.5, 0.6667, 0.1096], ["Si", 0.5, 0.1667, 0.1096], ["Si", 0.6667, 0.5, 0.1096], ["Si", 0.8333, 0.8333, 0.1096], ["Si", 0.6667, 1.0, 0.1096], ["Si", 0.8333, 0.3333, 0.1096], ["Si", 0.0, 0.6667, 0.1096], ["Si", 0.0, 0.1667, 0.1096], ["C", 0.1667, 0.6667, 0.1233], ["C", 0.3333, 0.0, 0.1233], ["C", 0.1667, 0.1667, 0.1233], ["C", 0.3333, 0.5, 0.1233], ["C", 0.5, 0.8333, 0.1233], ["C", 0.5, 0.3333, 0.1233], ["C", 0.6667, 0.6667, 0.1233], ["C", 0.8333, 0.0, 0.1233], ["C", 0.6667, 0.1667, 0.1233], ["C", 0.8333, 0.5, 0.1233], ["C", 0.0, 0.8333, 0.1233], ["C", 0.0, 0.3333, 0.1233], ["Si", 0.1667, 0.6667, 0.1644], ["Si", 0.3333, 0.0, 0.1644], ["Si", 0.1667, 0.1667, 0.1644], ["Si", 0.3333, 0.5, 0.1644], ["Si", 0.5, 0.8333, 0.1644], ["Si", 0.5, 0.3333, 0.1644], ["Si", 0.6667, 0.6667, 0.1644], ["Si", 0.8333, 0.0, 0.1644], ["Si", 0.6667, 0.1667, 0.1644], ["Si", 0.8333, 0.5, 0.1644], ["Si", 0.0, 0.8333, 0.1644], ["Si", 0.0, 0.3333, 0.1644], ["C", 1.0, 0.5, 0.178], ["C", 0.1667, 0.8333, 0.178], ["C", 0.0, 0.0, 0.178], ["C", 0.1667, 0.3333, 0.178], ["C", 0.3333, 0.6667, 0.178], ["C", 0.3333, 0.1667, 0.178], ["C", 0.5, 0.5, 0.178], ["C", 0.6667, 0.8333, 0.178], ["C", 0.5, 1.0, 0.178], ["C", 0.6667, 0.3333, 0.178], ["C", 0.8333, 0.6667, 0.178], ["C", 0.8333, 0.1667, 0.178], ["Si", 1.0, 0.5, 0.2192], ["Si", 0.1667, 0.8333, 0.2192], ["Si", 0.0, 0.0, 0.2192], ["Si", 0.1667, 0.3333, 0.2192], ["Si", 0.3333, 0.6667, 0.2192], ["Si", 0.3333, 0.1667, 0.2192], ["Si", 0.5, 0.5, 0.2192], ["Si", 0.6667, 0.8333, 0.2192], ["Si", 0.5, 1.0, 0.2192], ["Si", 0.6667, 0.3333, 0.2192], ["Si", 0.8333, 0.6667, 0.2192], ["Si", 0.8333, 0.1667, 0.2192], ["C", 0.1667, 0.6667, 0.2329], ["C", 0.3333, 0.0, 0.2329], ["C", 0.1667, 0.1667, 0.2329], ["C", 0.3333, 0.5, 0.2329], ["C", 0.5, 0.8333, 0.2329], ["C", 0.5, 0.3333, 0.2329], ["C", 0.6667, 0.6667, 0.2329], ["C", 0.8333, 0.0, 0.2329], ["C", 0.6667, 0.1667, 0.2329], ["C", 0.8333, 0.5, 0.2329], ["C", 0.0, 0.8333, 0.2329], ["C", 0.0, 0.3333, 0.2329], ["H", 0.1667, 0.6667, 0.2562], ["H", 0.3333, 0.0, 0.2562], ["H", 0.1667, 0.1667, 0.2562], ["H", 0.3333, 0.5, 0.2562], ["H", 0.5, 0.8333, 0.2562], ["H", 0.5, 0.3333, 0.2562], ["H", 0.6667, 0.6667, 0.2562], ["H", 0.8333, 0.0, 0.2562], ["H", 0.6667, 0.1667, 0.2562], ["H", 0.8333, 0.5, 0.2562], ["H", 0.0, 0.8333, 0.2562], ["H", 0.0, 0.3333, 0.2562], ["O", 0.7902, 0.3113, 0.7453], ["Hf", 0.188, 0.3859, 0.7234], ["Hf", 0.1901, 0.5219, 0.6592], ["Hf", 0.8267, 0.0358, 0.876], ["O", 0.5139, 0.9243, 0.7935], ["O", 0.8503, 0.5329, 0.6944], ["O", 0.7579, 0.5968, 0.8713], ["O", 0.4466, 0.9042, 0.742], ["O", 0.1633, 0.7965, 0.7365], ["O", 0.0045, 0.7822, 0.9227], ["Hf", 0.4878, 0.516, 0.6789], ["Hf", 0.4921, 0.3059, 0.9369], ["Tm", 0.4264, 0.033, 0.8195], ["O", 0.3437, 0.1772, 0.9647], ["O", 0.7781, 0.0504, 0.7706], ["O", 0.9961, 0.9947, 0.9648], ["O", 0.6631, 0.4628, 0.7515], ["O", 0.65, 0.6717, 0.7106], ["O", 0.644, 0.8292, 0.6325], ["Hf", 0.791, 0.4266, 0.7838], ["O", 0.325, 0.8163, 0.9131], ["O", 0.4899, 0.5622, 0.8451], ["O", 0.2356, 0.5304, 0.8558], ["O", 0.8652, 0.3842, 0.8539], ["O", 0.0068, 0.5215, 0.9634], ["Hf", 0.0409, 0.4351, 0.8791], ["O", 0.2006, 0.5584, 0.7434], ["O", 0.2261, 0.8576, 0.7939], ["O", 0.6858, 0.3637, 0.9068], ["O", 0.2332, 0.0545, 0.7516], ["O", 0.8373, 0.1701, 0.6333], ["Hf", 0.575, 0.5795, 0.7523], ["O", 0.3309, 0.68, 0.6311], ["O", 0.4889, 0.4857, 0.9631], ["O", 0.904, 0.8638, 0.7422], ["Tm", 0.7194, 0.1972, 0.9311], ["O", 0.517, 0.1625, 0.8591], ["O", 0.4012, 0.4623, 0.7286], ["Hf", 0.3003, 0.7571, 0.7685], ["O", 0.0195, 0.5126, 0.6331], ["O", 0.8895, 0.2294, 0.8956], ["O", 0.1494, 0.2712, 0.8149], ["O", 0.9917, 0.1023, 0.6905], ["O", 0.8339, 0.1702, 0.9641], ["O", 0.0443, 0.016, 0.7933], ["Tm", 0.4897, 0.1604, 0.6578], ["Hf", 0.0516, 0.8535, 0.7665], ["Hf", 0.5081, 0.8474, 0.6603], ["O", 0.6663, 0.7208, 0.791], ["O", 0.2634, 0.3702, 0.6814], ["Hf", 0.8464, 0.8779, 0.7024], ["O", 0.9194, 0.8279, 0.8389], ["O", 0.1779, 0.3426, 0.9646], ["O", 0.27, 0.09, 0.6864], ["O", 0.7072, 0.9563, 0.6856], ["O", 0.94, 0.373, 0.7953], ["O", 0.5246, 0.9974, 0.9639], ["Hf", 0.2533, 0.2021, 0.7795], ["O", 0.3977, 0.6488, 0.6807], ["Hf", 0.6808, 0.3612, 0.7112], ["O", 0.1559, 0.3329, 0.6328], ["Hf", 0.4385, 0.7069, 0.8687], ["Hf", 0.3714, 0.9893, 0.887], ["O", 0.8511, 0.8792, 0.8977], ["Tm", 0.0244, 0.5718, 0.7219], ["O", 0.1472, 0.8228, 0.6321], ["O", 0.3433, 0.6399, 0.7968], ["O", 0.8359, 0.08, 0.8274], ["O", 0.4701, 0.6691, 0.9089], ["O", 0.184, 0.8235, 0.9649], ["O", 0.1576, 0.5025, 0.916], ["Hf", 0.9641, 0.7623, 0.8808], ["Hf", 0.6794, 0.9081, 0.8049], ["O", 0.6574, 0.3207, 0.9642], ["Hf", 0.8603, 0.8379, 0.9419], ["Hf", 0.9871, 0.6827, 0.6578], ["Hf", 0.3242, 0.9878, 0.7156], ["O", 0.3017, 0.1402, 0.8177], ["O", 0.1748, 0.9427, 0.8682], ["Hf", 0.316, 0.4743, 0.9361], ["O", 0.6516, 0.3166, 0.6315], ["O", 0.6999, 0.2188, 0.6862], ["Hf", 0.616, 0.1005, 0.7571], ["O", 0.1391, 0.6527, 0.6821], ["O", 0.016, 0.0189, 0.6323], ["O", 0.7035, 0.4799, 0.8191], ["O", 0.4289, 0.9546, 0.6839], ["O", 0.5304, 0.3571, 0.6858], ["O", 0.8204, 0.6699, 0.9652], ["O", 0.9429, 0.6273, 0.77], ["Hf", 0.1195, 0.6743, 0.9344], ["O", 0.4663, 0.1209, 0.9185], ["O", 0.4935, 0.5075, 0.6356], ["Hf", 0.9598, 0.2065, 0.7919], ["Hf", 0.5076, 0.8429, 0.9374], ["O", 0.9713, 0.8257, 0.6833], ["Hf", 0.849, 0.171, 0.6749], ["Hf", 0.1632, 0.1561, 0.6598], ["O", 0.6015, 0.204, 0.7914], ["Hf", 0.1004, 0.0391, 0.8374], ["O", 0.3244, 0.1744, 0.6315], ["O", 0.1087, 0.2511, 0.7574], ["O", 0.6502, 0.8317, 0.8486], ["O", 0.4114, 0.4184, 0.7851], ["O", 0.6426, 0.9804, 0.9061], ["O", 0.3448, 0.6663, 0.9629], ["Hf", 0.3197, 0.4766, 0.8181], ["O", 0.6713, 0.8299, 0.9622], ["O", 0.028, 0.3758, 0.6958], ["O", 0.0334, 0.6183, 0.8876], ["O", 0.8303, 0.6553, 0.6316], ["Hf", 0.6872, 0.3718, 0.8647], ["O", 0.5072, 0.1649, 0.7305], ["O", 0.3732, 0.36, 0.912], ["Hf", 0.7061, 0.6565, 0.8339], ["O", 0.0362, 0.1221, 0.8668], ["O", 0.5024, 0.9941, 0.6308], ["O", 0.4125, 0.8738, 0.8556]]}, "definitions": "The barrier for holes is the channel's valence edge less the insulator's, and that for electrons is the insulator's conduction edge less the channel's. By our own rule, the glass's valence edge passes over one filled level for every 20 anions, which in oxides usually puts it 0.2 to 0.7 eV under the highest, and with nitrogen can put it further. Its conduction edge passes over up to as many empty levels that are spread over fewer than ten atoms.", "run_times": ["r²SCAN and HSE06 on the channel's crystal in our DFT code (8 atoms): 8 s on 16 vCPUs (Intel Xeon).", "melt, quench and vibrations of the glass with PET-MAD, 6 runs (106 atoms): 1,986 to 2,251 s each on 4 vCPUs (AMD EPYC).", "r²SCAN relaxation of the glass in our DFT code, 6 runs (106 atoms): 213 to 810 s each on 16 vCPUs (AMD EPYC, Intel Xeon).", "levels of the glass in our DFT code, once with HSE06 and twice with dielectric-dependent PBE0, 6 runs (106 atoms): 457 to 835 s each on 16 vCPUs (AMD EPYC, Intel Xeon).", "melt and quench of the insulator on the channel with PET-MAD, 10 runs (286 atoms): 1,159 to 1,837 s each on 16 vCPUs (AMD EPYC).", "r²SCAN relaxation of the stack in our DFT code, 10 runs (382 atoms): 309 to 1,079 s each on 16 vCPUs (AMD EPYC, Intel Xeon)."]}